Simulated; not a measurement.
{"material": "amorphous SiO₂/largely crystalline HfO₂ with an oxide layer of 50% Sn and 50% Sr", "family": "dipole layers between amorphous silica and largely crystalline hafnia", "design": {"dopant": "Sr", "codopant": "Sn", "share": 50}, "added_cations_1e14_per_cm2": {"Sn": 3.63, "Sr": 3.63}, "method": "Learned potentials made this structure. NEP89 quenched the two films, and PET-MAD relaxed them, and then, with every mass set to 25 u, melted the middle of the stack at 5000 K, held it at 3200 K for 4.5 ps, cooled it to 1400 K in 9 ps and then to 100 K, and relaxed it. r²SCAN at 500 eV (PAW, Γ point, dipole correction) then relaxed it for up to 12 steps, towards 0.12 eV/Å. Atoms tagged 0 stayed where the potentials put them, and those tagged 2 moved as one body. The undoped stacks' and crystalline oxides' values were calculated beforehand in the DFT code, with the same PAW files. A threshold shift is the vacuum step of a blank, which is the same stack with a layer of HfO₂, less this stack's.", "check_against_measurements": "This method missed its check: for six elements, differences between mean shifts were 0.32 V off, where 0.25 was allowed and predicting no change gives 0.44. That supports a large change's direction, and not its size. The other quantities are unchecked. No measured shift was compared for Sn. Measured with Sr alone, in other stacks: the most negative of five caps of unknown dose (Kirsch et al., Applied Physics Letters, 2008), whose shifts were 0.25 to 0.6 V in size (Sivasubramani et al., VLSI Symposium 2007).", "limits": "There is no silicon channel, gate metal or fixed charge, and the layer was put at the interface by hand. The potentials have no explicit long-range electrostatics. PET-MAD's energies favour large dipoles more than r²SCAN's do, so it probably exaggerates differences between layers. The slab's free faces can set its gap. The melt's height is fixed by an assumed volume for each oxide, which the added thickness mostly repeats.", "note": "This is one small glass. Its step scatters from glass to glass by 0.6 to 1.2 V, depending on the layer, so only the mean of many is a prediction. A state's shares are as the DFT code divides it among the atoms, and another division would give other shares.", "zero_of_the_shifts": "The blank only adds HfO₂ to HfO₂, which should shift nothing, yet its vacuum step lies 0.26 ± 0.05 V from that of the stack with no layer, for an unknown cause. So the zero of these shifts is unsure by about that much, and those from the blank were mostly more negative than the measured ones.", "threshold_shift_of_all_cells_V": {"mean": -0.624, "standard_error": 0.077, "cells": 123, "mean_from_the_stack_with_no_layer": -0.378}, "r2SCAN": {"vacuum_step_hafnia_less_silica_eV": -0.179, "slab_gap_eV": 2.89, "highest_filled_state_shares": {"Si": 0.0, "O": 0.96, "Hf": 0.02, "Sr": 0.01, "Sn": 0.01}, "lowest_empty_state_shares": {"Si": 0.02, "O": 0.59, "Hf": 0.05, "Sr": 0.04, "Sn": 0.31}, "threshold_shift_V": -1.349, "largest_force_left_eV_per_angstrom": 0.081, "dopants": {"Sn": {"effective_coordination_number": 4.54, "oxygen_bond_angstrom": 2.003, "share_of_its_oxygens_on_Si": 0.24, "share_of_its_oxygens_on_Hf": 0.59}, "Sr": {"effective_coordination_number": 4.84, "oxygen_bond_angstrom": 2.478, "share_of_its_oxygens_on_Si": 0.47, "share_of_its_oxygens_on_Hf": 0.4}}, "Si_O_Si_bridges": 44, "oxygens_on_one_Si": 8, "O_O_bonds": 0}, "structure_from_the_learned_potentials": {"cell_angstrom": [10.5, 10.5, 29.0], "elements": "Si O O O O O O O O O Si O Si O O Si Si Si O O O O Si O O O O O Si O O Si O O O Si Si O O O O O O O O Si O Si O O Si Si Si O Si Si Si Si O O Si O O Si O O O Si O O Si O O O Hf Hf Hf O O Hf Hf O O O O Hf O O O Hf O O Hf O O O Hf O O Hf Hf Hf O Hf O O O O Hf O Hf O O O Hf Hf O O O O Hf O Hf O Hf O O O O Hf O O O O O O O Hf O O O O Hf Hf Sr Sr O O O Sn Sr Sr O O O O O O Sn O O O Sn Sn", "tags": "10111111100010110000100100100100111111000100100010111111100011001100011121121111111122221112121212122121122122222111212221212212122211211121122211111111111111111111", "positions_angstrom": [[6.704, 4.068, 11.331], [1.604, 3.578, 8.526], [8.056, 9.777, 9.851], [9.128, 1.592, 9.494], [7.456, 5.438, 11.878], [5.509, 9.369, 10.478], [5.34, 3.394, 11.978], [6.134, 4.547, 9.869], [6.699, 5.82, 16.509], [5.848, 6.997, 8.888], [1.526, 3.075, 6.992], [8.261, 9.441, 5.261], [8.775, 2.428, 12.872], [1.726, 1.472, 6.927], [9.906, 6.694, 11.734], [0.88, 6.773, 10.959], [8.939, 3.014, 5.907], [4.393, 4.19, 6.934], [9.164, 0.213, 7.384], [5.529, 4.785, 5.876], [4.594, 1.324, 10.177], [5.599, 0.946, 6.09], [9.341, 0.075, 5.767], [6.92, 10.377, 12.366], [7.541, 5.536, 7.446], [2.897, 3.779, 6.329], [8.819, 2.552, 19.951], [0.413, 10.182, 5.505], [8.28, 0.438, 8.705], [2.855, 4.79, 13.091], [4.138, 5.215, 8.167], [7.196, 8.347, 5.893], [1.158, 5.29, 10.399], [7.534, 7.995, 11.673], [0.582, 0.054, 10.133], [10.271, 1.381, 10.625], [1.483, 9.421, 9.402], [3.638, 9.507, 20.138], [1.435, 9.415, 7.745], [3.192, 10.084, 5.857], [8.231, 4.339, 5.204], [9.664, 1.249, 12.128], [5.116, 2.912, 7.63], [6.744, 0.899, 8.42], [8.412, 6.645, 9.619], [7.1, 5.345, 5.886], [7.702, 2.66, 6.931], [7.386, 6.855, 8.389], [2.965, 9.665, 10.063], [7.171, 6.848, 5.206], [1.667, 3.785, 10.086], [5.005, 5.691, 9.477], [4.126, 2.467, 11.263], [9.502, 3.684, 13.541], [4.437, 10.283, 9.679], [8.318, 6.665, 11.238], [7.03, 9.426, 11.089], [1.708, 10.411, 6.488], [7.702, 8.119, 7.423], [9.097, 1.572, 5.116], [4.484, 7.317, 14.914], [4.45, 6.851, 13.324], [4.488, 10.1, 8.086], [6.295, 1.896, 7.228], [0.94, 7.951, 9.863], [3.378, 1.752, 12.444], [5.653, 8.899, 5.911], [4.717, 10.113, 6.476], [10.487, 3.394, 6.418], [0.707, 2.693, 10.762], [3.411, 6.073, 12.322], [3.208, 3.544, 10.474], [4.667, 5.993, 23.884], [1.317, 6.014, 20.331], [5.18, 5.696, 17.874], [6.106, 9.496, 22.358], [10.297, 2.576, 18.53], [1.199, 6.177, 16.227], [0.614, 9.402, 16.437], [7.742, 0.733, 19.756], [2.415, 7.725, 19.782], [3.902, 4.014, 17.972], [6.331, 2.444, 20.271], [6.372, 5.948, 20.085], [2.226, 5.995, 23.833], [0.856, 2.495, 22.352], [9.918, 9.495, 23.884], [4.991, 0.746, 22.066], [3.651, 6.151, 19.337], [5.041, 2.428, 18.709], [1.062, 9.558, 20.134], [10.24, 7.745, 22.07], [4.983, 9.582, 18.642], [4.992, 7.744, 22.071], [9.032, 4.155, 17.97], [10.242, 4.246, 22.068], [10.213, 9.486, 18.551], [2.226, 2.495, 23.826], [3.157, 8.33, 14.95], [8.772, 4.243, 23.461], [6.109, 2.495, 22.362], [7.754, 4.32, 19.693], [9.918, 5.994, 23.884], [7.598, 7.681, 19.669], [3.582, 2.562, 20.077], [4.991, 4.244, 22.07], [2.267, 0.742, 21.87], [8.809, 9.382, 19.99], [0.857, 5.996, 22.358], [2.226, 9.498, 23.831], [3.519, 4.242, 23.458], [7.476, 2.498, 23.84], [7.519, 4.24, 21.877], [6.328, 0.72, 18.29], [2.476, 4.391, 19.657], [10.143, 5.954, 17.734], [7.519, 0.75, 21.877], [1.169, 0.832, 18.17], [7.518, 7.744, 21.876], [4.666, 9.494, 23.882], [3.52, 0.743, 23.456], [9.185, 6.167, 15.905], [6.106, 5.994, 22.36], [8.817, 7.953, 17.852], [3.52, 7.743, 23.459], [7.476, 9.498, 23.831], [6.32, 9.474, 20.217], [2.269, 4.246, 21.872], [3.848, 0.79, 18.227], [8.771, 7.744, 23.46], [9.92, 2.493, 23.881], [10.24, 0.744, 22.066], [7.979, 1.759, 14.149], [1.079, 2.452, 20.182], [4.667, 2.492, 23.884], [6.385, 3.969, 18.2], [2.382, 1.077, 14.897], [2.475, 0.79, 19.782], [7.476, 5.996, 23.833], [6.129, 7.855, 18.132], [8.901, 6.066, 19.57], [2.269, 7.744, 21.876], [0.856, 9.495, 22.356], [8.772, 0.744, 23.46], [3.612, 10.114, 13.342], [0.512, 5.417, 14.017], [3.344, 8.44, 17.912], [10.334, 2.403, 16.39], [2.023, 7.034, 12.11], [2.027, 7.899, 16.545], [8.161, 3.792, 15.779], [3.86, 2.91, 14.442], [5.264, 0.776, 14.713], [4.148, 6.07, 10.823], [4.167, 6.263, 16.108], [0.875, 7.639, 18.368], [7.803, 2.927, 11.613], [9.17, 0.714, 18.26], [6.993, 0.002, 14.364], [0.992, 4.338, 18.317], [8.216, 9.316, 15.347], [5.859, 8.168, 15.076], [0.971, 0.851, 16.123], [7.603, 7.565, 16.17]]}, "structure_after_r2SCAN": {"cell_angstrom": [10.5, 10.5, 29.0], "elements": "Si O O O O O O O O O Si O Si O O Si Si Si O O O O Si O O O O O Si O O Si O O O Si Si O O O O O O O O Si O Si O O Si Si Si O Si Si Si Si O O Si O O Si O O O Si O O Si O O O Hf Hf Hf O O Hf Hf O O O O Hf O O O Hf O O Hf O O O Hf O O Hf Hf Hf O Hf O O O O Hf O Hf O O O Hf Hf O O O O Hf O Hf O Hf O O O O Hf O O O O O O O Hf O O O O Hf Hf Sr Sr O O O Sn Sr Sr O O O O O O Sn O O O Sn Sn", "tags": "10111111100010110000100100100100111111000100100010111111100011001100011121121111111122221112121212122121122122222111212221212212122211211121122211111111111111111111", "positions_angstrom": [[6.734, 4.083, 11.266], [1.604, 3.578, 8.526], [8.06, 9.784, 9.848], [9.156, 1.599, 9.453], [7.469, 5.448, 11.84], [5.511, 9.342, 10.441], [5.38, 3.431, 11.928], [6.155, 4.565, 9.814], [6.708, 5.878, 16.152], [5.848, 6.997, 8.888], [1.526, 3.075, 6.992], [8.261, 9.441, 5.261], [8.768, 2.439, 12.759], [1.726, 1.472, 6.927], [9.918, 6.714, 11.699], [0.889, 6.773, 10.924], [8.939, 3.014, 5.907], [4.393, 4.19, 6.934], [9.164, 0.213, 7.384], [5.529, 4.785, 5.876], [4.605, 1.312, 10.19], [5.599, 0.946, 6.09], [9.341, 0.075, 5.767], [6.835, 10.397, 12.329], [7.541, 5.536, 7.446], [2.897, 3.779, 6.329], [8.889, 2.588, 19.626], [0.413, 10.182, 5.505], [8.28, 0.438, 8.705], [2.865, 4.809, 13.011], [4.138, 5.215, 8.167], [7.196, 8.347, 5.893], [1.149, 5.276, 10.389], [7.553, 8.015, 11.668], [0.584, 0.038, 10.112], [10.292, 1.376, 10.589], [1.489, 9.41, 9.393], [3.724, 9.56, 19.806], [1.435, 9.415, 7.745], [3.192, 10.084, 5.857], [8.231, 4.339, 5.204], [9.656, 1.226, 12.073], [5.116, 2.912, 7.63], [6.744, 0.899, 8.42], [8.423, 6.662, 9.603], [7.1, 5.345, 5.886], [7.702, 2.66, 6.931], [7.386, 6.855, 8.389], [2.966, 9.662, 10.052], [7.171, 6.848, 5.206], [1.691, 3.779, 10.085], [5.01, 5.694, 9.454], [4.16, 2.507, 11.245], [9.497, 3.713, 13.37], [4.441, 10.279, 9.678], [8.329, 6.686, 11.223], [7.019, 9.432, 11.076], [1.708, 10.411, 6.488], [7.702, 8.119, 7.423], [9.097, 1.572, 5.116], [4.532, 7.4, 14.709], [4.538, 6.847, 13.16], [4.488, 10.1, 8.086], [6.295, 1.896, 7.228], [0.943, 7.935, 9.815], [3.395, 1.853, 12.435], [5.653, 8.899, 5.911], [4.717, 10.113, 6.476], [10.487, 3.394, 6.418], [0.748, 2.668, 10.752], [3.422, 6.088, 12.25], [3.245, 3.554, 10.414], [4.732, 6.042, 23.533], [1.375, 6.055, 19.962], [5.254, 5.725, 17.591], [6.17, 9.545, 22.006], [10.356, 2.616, 18.21], [1.267, 6.21, 15.983], [0.599, 9.404, 16.103], [7.801, 0.778, 19.415], [2.49, 7.776, 19.451], [3.972, 4.046, 17.599], [6.402, 2.5, 19.915], [6.418, 5.993, 19.69], [2.29, 6.044, 23.482], [0.92, 2.544, 22.001], [9.982, 9.544, 23.533], [5.056, 0.795, 21.715], [3.716, 6.192, 19.001], [5.104, 2.465, 18.366], [1.145, 9.607, 19.804], [10.304, 7.794, 21.718], [5.04, 9.639, 18.29], [5.057, 7.793, 21.72], [9.104, 4.214, 17.678], [10.306, 4.295, 21.717], [10.273, 9.528, 18.251], [2.29, 2.544, 23.474], [3.184, 8.378, 14.668], [8.836, 4.292, 23.11], [6.173, 2.544, 22.011], [7.818, 4.353, 19.365], [9.982, 6.043, 23.533], [7.672, 7.745, 19.358], [3.655, 2.614, 19.729], [5.056, 4.292, 21.719], [2.331, 0.791, 21.519], [8.884, 9.442, 19.694], [0.921, 6.045, 22.007], [2.29, 9.547, 23.48], [3.584, 4.291, 23.107], [7.541, 2.546, 23.489], [7.584, 4.289, 21.526], [6.394, 0.765, 17.941], [2.54, 4.43, 19.314], [10.216, 5.992, 17.47], [7.583, 0.799, 21.526], [1.212, 0.851, 17.837], [7.583, 7.793, 21.525], [4.731, 9.543, 23.53], [3.584, 0.792, 23.105], [9.222, 6.225, 15.665], [6.17, 6.042, 22.009], [8.889, 7.996, 17.583], [3.585, 7.792, 23.108], [7.54, 9.547, 23.48], [6.387, 9.52, 19.859], [2.334, 4.295, 21.521], [3.905, 0.839, 17.892], [8.835, 7.793, 23.109], [9.984, 2.542, 23.53], [10.304, 0.793, 21.715], [7.945, 1.814, 14.024], [1.153, 2.497, 19.832], [4.731, 2.541, 23.533], [6.469, 3.989, 17.832], [2.394, 1.065, 14.696], [2.541, 0.831, 19.44], [7.541, 6.045, 23.482], [6.237, 7.931, 17.764], [8.959, 6.112, 19.285], [2.333, 7.793, 21.524], [0.921, 9.544, 22.005], [8.836, 0.793, 23.11], [3.725, 10.206, 13.204], [0.503, 5.431, 13.863], [3.385, 8.52, 17.586], [10.343, 2.45, 16.077], [2.034, 7.049, 12.056], [2.057, 7.951, 16.246], [8.109, 3.878, 15.552], [3.802, 2.983, 14.483], [5.278, 0.885, 14.715], [4.113, 6.078, 10.743], [4.189, 6.365, 15.898], [0.935, 7.705, 18.062], [7.823, 2.925, 11.474], [9.218, 0.748, 17.927], [6.97, 0.071, 14.322], [1.072, 4.35, 17.964], [8.263, 9.375, 15.162], [5.873, 8.306, 14.86], [0.906, 0.854, 15.814], [7.632, 7.626, 15.953]]}, "run_times": ["melt and quench of 2 cells with the learned potential PET-MAD, 64 runs (164 atoms): 2,154 to 6,388 s each on 4 vCPUs (AMD EPYC, Intel Xeon).", "r²SCAN relaxation, 127 runs (164 atoms): 113 to 1,072 s each on 16 vCPUs (AMD EPYC, Intel Xeon).", "HSE06 single point, 3 runs (164 atoms): 432 to 1,224 s each on 16 vCPUs (AMD EPYC, Intel Xeon)."]}